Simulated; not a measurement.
{"formula": "Ca7SnN6", "space_group": "Ibam", "property": "spin–orbit splittings at the band edges", "method": {"name": "r²SCAN with spin–orbit coupling", "program": "dft", "known_error": "In our tests on 11 semiconductors with no atom heavier than tellurium, r²SCAN's split-off energies were typically 5% under the measured ones (in Carrier and Wei, arXiv:cond-mat/0403409), while its gaps are usually too narrow, and its spin splittings have had only one test against measurement (Sakano et al., arXiv:1205.3005)."}, "notes": ["The bands, and so the gap, were made self-consistent with spin–orbit coupling, with no atom moved.", "The crystal has an inversion, which with time reversal keeps every level twofold, so no band's spins are split.", "Coordinates of k are in the reciprocal axes of the conventional cell.", "The remaining notes are on the crystal's structure and ground state.", "The gap in r²SCAN is typically 20 to 30% too narrow, by our tests."], "structure": {"cell": {"a": 6.338, "b": 11.767, "c": 12.668}, "sites": [["Ca", "4a", 0, 0, 0.25], ["Ca", "8j", 0.215, 0.0479, 0], ["Ca", "16k", 0.1215, 0.2773, 0.1268], ["Sn", "4b", 0.5, 0, 0.25], ["N", "8j", 0.1215, 0.848, 0], ["N", "16k", 0.2023, 0.3858, 0.3232]], "relaxed_in": "r²SCAN", "starting_structure": "a calculated one from the Materials Project"}, "values": {"r²SCAN_gap_without_the_coupling_eV": 1.57, "r²SCAN_gap_with_the_coupling_eV": 1.57, "valence_top_at": "near k = (0.44, 0, 0)", "conduction_bottom_at": "Γ", "valence_spin_splitting_meV": 0, "valence_spin_splitting_coefficient_α_eV_Å": 0, "conduction_spin_splitting_meV": 0, "conduction_spin_splitting_coefficient_α_eV_Å": 0}, "ground_state": {"method": "r²SCAN", "program": "dft", "energy_above_hull_meV_per_atom": 32, "magnetic_order": "none"}, "notes_on_the_results": {"notes": ["Without the coupling, neither edge is a threefold level that lies clear of the other bands, so no split-off energy is given."]}, "run_times": {"this_property": ["r²SCAN+SOC single point with band energies (28 atoms, 24 k-points, with a search for the band edges over many further k-points): 30 s on 16 vCPUs (AMD EPYC)."]}}